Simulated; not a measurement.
{"subject": "cubic ZnS with Ga on 1.56% of the Zn sites (4.0×10²⁰ cm⁻³)", "series": ["Dopants on 1.56% of the Zn sites of cubic ZnS (4.0×10²⁰ cm⁻³)", "Ga on Zn in cubic ZnS"], "host": {"name": "cubic ZnS", "space_group": "F-43m", "conventional_vectors_ang": {"a": [5.39, 0.0, 0.0], "b": [0.0, 5.39, 0.0], "c": [0.0, 0.0, 5.39]}, "about": "Its lattice was relaxed beforehand in our DFT code, with r²SCAN.", "conduction_edge_at": "Γ", "valence_edge_at": "Γ"}, "cell": {"about": "One neutral dopant in a periodic cell with the undoped lattice, so the dopants form an ordered array, all of them substitutional, with no pairs, clusters or compensating defects. It doesn't show whether so much can be dissolved, or how much of it would be active in a real sample. In particular, one neutral dopant can't form a negative DX centre by taking another's electron.", "formula": "Zn63S64Ga", "nearest_dopants_apart_ang": 15.2, "vectors_ang": [[0.0, 10.78, 10.78], [10.78, 0.0, 10.78], [10.78, 10.78, 0.0]]}, "structure": {"method": "r²SCAN in VASP 6.6.1 (our patched build), on a k-mesh of 3×3×3, through Γ, with our own optimiser. PBEsol first relaxed 6 starts with no symmetry in a cell of 64 atoms: the dopant on its site, with its neighbours moved out or in, with a bond broken in either of two ways, and shaken. r²SCAN then relaxed the lowest few there, each with the symmetry that it nearly had, and the best once more with no symmetry and a bond stretched. The lowest, and up to three others that might be lower at this concentration, were then relaxed in this cell. A form with less symmetry is taken only if it's lower by about 0.03 eV. In r²SCAN, a dopant whose valence differs from the replaced atom's began with a moment, and unless one is given lost it, or was lower without it. A hybrid's own relaxation, which wasn't run, might trap a carrier that this leaves free.", "site": "Zn site, beside 4 S", "point_group": "-43m", "keeps_the_site's_symmetry": true, "dopant's_move_ang": 0.0, "bonds_ang": ["S 2.454", "S 2.454", "S 2.454", "S 2.454"], "moment_bohr_magnetons": 0.93, "the_replaced_atom's_bonds_ang": ["S 2.334", "S 2.334", "S 2.334", "S 2.334"], "atoms_near_the_dopant_ang": ["Ga 0.000 0.000 0.000", "S 1.417 -1.417 -1.417", "S -1.417 1.417 -1.417", "S -1.417 -1.417 1.417", "S 1.417 1.417 1.417", "Zn -2.719 -2.719 -0.005", "Zn 0.005 -2.719 2.719", "Zn -2.719 -0.005 -2.719", "Zn 0.005 2.719 -2.719", "Zn -2.719 0.005 2.719", "Zn -2.719 2.719 0.004", "Zn -0.005 -2.719 -2.719", "Zn 2.719 0.005 -2.719", "Zn 2.719 -2.719 0.005", "Zn 2.719 2.719 -0.005", "Zn 2.719 -0.005 2.719", "Zn -0.005 2.719 2.719"]}, "lattice_strain": {"method": "r²SCAN in VASP 6.6.1 (our patched build): the doped cell's stress, less the undoped cell's and corrected for the plane waves' cutoff and the forces left on its atoms, over the host's stiffness. This is the strain that would free the cell, to first order, averaged over the dopant's orientations. It includes the free carriers' own effect. The bands below are at the undoped lattice, and the gap's further change is the undoped host's under this strain, in r²SCAN.", "known_error": "Against measured lattices, for 17 dopants in Si, Ge, diamond, GaAs, GaSb and two oxides, the median error in the strain over the dopants' density was 0.25 Å³, or 9%, with every sign right, which passed our check. In those oxides, Nb's in SrTiO₃ was 1% too large, and Sn's in In₂O₃ 37% too small. It has no layered host.", "mean_linear_strain_percent": 0.125, "linear_strain_over_the_dopants'_density_ang3": 3.12, "gap's_further_change_eV": -0.017}, "bands": {"method": "Each method is a self-consistent run in VASP 6.6.1 (our patched build) on the structure above, with a Gaussian smearing of 0.08 eV and no spin–orbit coupling. Our own script unfolds its orbitals by projecting them on the host's Bloch states. A doped cell's band edge is where most of the weight of the host's edge state has gone, so the dopant's own states may lie in the gap beyond it. Where the dopant splits degenerate states, an edge or valley is the mean of those that fold onto one k-point of the cell. Changes are from the same cell with no dopant, and an edge's own shift is against the mean potential at the cores of the host's atoms beyond the dopant's neighbours. A share on an atom is that of the weight within all the atoms' spheres. Carriers count as free where over half of their orbital (or 35%, if that gives a whole number of them) lies on the host's few states nearest the edge, or nearly all on its nearest dozen, and the edge itself holds some. Two filled orbitals that share one such state evenly count as one. The plane waves reach 430 eV, with the PAW files Ga_d_GW, S_GW and Zn_GW. Levels are from the doped cell's valence edge, and their ranges are over the k-points that were run. The dopant's own are the states with over a quarter of their weight on it, within the energies that were looked at. For these levels, an edge that isn't well defined is taken as the undoped cell's, aligned by the potential at the cores, or, in a cell with no free carriers or partly filled band, as its lowest empty level, if that is higher.", "known_error": "Which of a dopant's carriers are bound, and its own levels, weren't checked against measurements, and one dopant in a cell can't be a mixture of charge states. Mo on 6.25% of In₂O₃'s In sites has no free electrons here in HSE06, though measured Mo-doped films have 2 to 5×10²⁰ cm⁻³. In our tests on F in ZnO and Al in Si, a cutoff of 620 eV with finer grids moved the meta-GGAs' change of gap, Fermi level and mass by at most 1%. For Al in 54 atoms of Si, a finer k-mesh moved HSE06's by 3%, 1% and under 1%. The array's shape matters. For 147 dopants in two shapes of cell, scaled to one concentration, r²SCAN's change of gap differed by a median of 0.012 eV (28% of it), and for one in ten by over 0.04 eV, or more than its own size.", "r²SCAN, a meta-GGA": {"k_mesh": "3×3×3, through Γ", "spin": "It was started with a moment, and the array's moments are all parallel. An edge's level is the two spins' mean.", "outcome": "It gives no free carriers.", "moment_bohr_magnetons": {"cell": 0.93, "in_the_dopant's_sphere": 0.28, "in_its_neighbours'": 0.35}, "undoped_gap_eV": 2.704, "conduction_edge": {"note": "It isn't well defined, since the dopant spreads its weight over levels that lie well apart.", "split_in_the_majority_spin_between": [{"shift_eV": -0.378, "weight_percent": 38}, {"shift_eV": 0.166, "weight_percent": 61}]}, "valence_edge": {"shift_eV": -0.008, "weight_kept_percent": 99, "on_the_dopant_percent": 0.1, "minority_spin_over_majority_eV": 0.006}, "gap_between_the_cell's_filled_and_empty_bands_at_the_k_points_run_eV": 0.009, "impurity_bands_in_the_gap": [{"spin": "majority", "mean_eV": 2.56, "range_eV": [2.33, 2.6], "filled_percent": 97, "on_the_dopant_percent": 38, "on_its_neighbours_percent": 44, "can_hold_electrons": 1}], "dopant's_own_levels": [{"shell": "s", "lies": "in the gap", "spin": "majority", "mean_eV": 2.56, "range_eV": [2.33, 2.6], "filled_percent": 97, "on_the_dopant_percent": 38}, {"shell": "s", "lies": "in the conduction band", "spin": "minority", "mean_eV": 3.07, "range_eV": [2.95, 3.13], "filled_percent": 0, "on_the_dopant_percent": 34}], "energies_looked_at_eV": [-1.2, 5.2]}, "TASK, a meta-GGA made for band gaps": {"k_mesh": "3×3×3, through Γ", "spin": "It was started with a moment, and the array's moments are all parallel. An edge's level is the two spins' mean.", "outcome": "It gives no free carriers.", "moment_bohr_magnetons": {"cell": 1.0, "in_the_dopant's_sphere": 0.4, "in_its_neighbours'": 0.34}, "undoped_gap_eV": 3.822, "conduction_edge": {"note": "It isn't well defined, since the dopant spreads its weight over levels that lie well apart.", "split_in_the_minority_spin_between": [{"shift_eV": -0.24, "weight_percent": 47}, {"shift_eV": 0.156, "weight_percent": 52}]}, "valence_edge": {"shift_eV": -0.007, "weight_kept_percent": 100, "on_the_dopant_percent": 0.1, "minority_spin_over_majority_eV": 0.007}, "gap_between_the_cell's_filled_and_empty_bands_at_the_k_points_run_eV": 0.684, "conduction_band_at_the_level_that_one_electron_for_each_dopant_would_reach": {"slope_over_the_undoped_band's": 0.96, "with_only_the_seven_nearest_put_down_to_the_array": 0.96, "with_the_array's_own_slowing": 0.94, "weight_kept_percent": 91, "on_the_dopant_percent": 1.1, "mostly_in_its_shell": "s", "on_the_replaced_atom_when_undoped_percent": 0.7}, "impurity_bands_in_the_gap": [{"spin": "majority", "mean_eV": 2.88, "range_eV": [2.75, 2.91], "filled_percent": 100, "on_the_dopant_percent": 41, "on_its_neighbours_percent": 47, "can_hold_electrons": 1}], "dopant's_own_levels": [{"shell": "s", "lies": "in the gap", "spin": "majority", "mean_eV": 2.88, "range_eV": [2.75, 2.91], "filled_percent": 100, "on_the_dopant_percent": 41}, {"shell": "s", "lies": "in the gap", "spin": "minority", "mean_eV": 3.81, "range_eV": [3.59, 3.85], "filled_percent": 0, "on_the_dopant_percent": 43}], "energies_looked_at_eV": [-1.0, 6.1]}, "LAK, a meta-GGA made for gaps and bonding": {"k_mesh": "3×3×3, through Γ", "spin": "It was started with a moment, and the array's moments are all parallel. An edge's level is the two spins' mean.", "outcome": "It gives no free carriers.", "moment_bohr_magnetons": {"cell": 1.0, "in_the_dopant's_sphere": 0.34, "in_its_neighbours'": 0.37}, "undoped_gap_eV": 3.191, "conduction_edge": {"note": "It isn't well defined, since the dopant spreads its weight over levels that lie well apart.", "split_in_the_majority_spin_between": [{"shift_eV": -0.648, "weight_percent": 20}, {"shift_eV": 0.107, "weight_percent": 79}]}, "valence_edge": {"shift_eV": -0.006, "weight_kept_percent": 100, "on_the_dopant_percent": 0.1, "minority_spin_over_majority_eV": 0.006}, "gap_between_the_cell's_filled_and_empty_bands_at_the_k_points_run_eV": 0.361, "impurity_bands_in_the_gap": [{"spin": "majority", "mean_eV": 2.7, "range_eV": [2.55, 2.74], "filled_percent": 100, "on_the_dopant_percent": 40, "on_its_neighbours_percent": 46, "can_hold_electrons": 1}], "dopant's_own_levels": [{"shell": "s", "lies": "in the gap", "spin": "majority", "mean_eV": 2.7, "range_eV": [2.55, 2.74], "filled_percent": 100, "on_the_dopant_percent": 40}, {"shell": "s", "lies": "in the conduction band", "spin": "minority", "mean_eV": 3.5, "range_eV": [3.4, 3.56], "filled_percent": 0, "on_the_dopant_percent": 37}], "energies_looked_at_eV": [-1.2, 5.6]}, "no_result": {"HSE06": "It wasn't run in this cell."}, "agreement": "The methods agree on the number of free carriers."}, "run_times": ["PBEsol relaxation of a doped cell in VASP, 6 runs (64 atoms): 331 to 796 s each on 8 vCPUs (AMD EPYC, Intel Xeon).", "r²SCAN relaxation of a doped cell in VASP, 3 runs (64 to 128 atoms): 1,104 to 9,281 s each on 32 vCPUs (AMD EPYC, Intel Xeon).", "r²SCAN bands of the doped cell in VASP (128 atoms): 6,432 s on 32 vCPUs (AMD EPYC).", "r²SCAN bands of the undoped cell in VASP (128 atoms): 1,905 s on 32 vCPUs (Intel Xeon).", "TASK bands of the doped cell in VASP (128 atoms): 6,696 s on 32 vCPUs (AMD EPYC).", "TASK bands of the undoped cell in VASP (128 atoms): 2,257 s on 32 vCPUs (AMD EPYC).", "LAK bands of the doped cell in VASP (128 atoms): 4,143 s on 32 vCPUs (AMD EPYC).", "LAK bands of the undoped cell in VASP (128 atoms): 2,827 s on 32 vCPUs (AMD EPYC).", "r²SCAN stress of the doped cell in VASP (128 atoms): 8,798 s on 32 vCPUs (AMD EPYC).", "r²SCAN stress of the undoped cell in VASP (128 atoms): 3,055 s on 32 vCPUs (Intel Xeon)."]}